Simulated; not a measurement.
{"formula": "ScAgAl2", "space_group": "Pnma", "property": "electric field gradients and quadrupole couplings", "method": {"name": "r²SCAN", "program": "dft", "known_error": "In our tests on 74 crystals, 83 quadrupole couplings of various elements lay typically 10% from the measured ones, and within 25% four times in five, though small ones can be far off."}, "notes": ["The gradients are for atoms at rest. Vzz is the tensor's principal value of largest size. A coupling is the size of eQVzz/h, for the isotope's tabulated quadrupole moment Q (Stone, IAEA, INDC(NDS)-0833, 2021). A site's number counts its element's sites in the structure's order."], "caution": "Some of these results are doubtful; see the notes after them.", "structure": {"cell": {"a": 6.662, "b": 4.278, "c": 10.069}, "sites": [["Sc", "4c", 0.2247, 0.25, 0.1766], ["Ag", "4c", 0.4476, 0.25, 0.9072], ["Al", "4c", 0.071, 0.25, 0.8361], ["Al", "4c", 0.299, 0.25, 0.4657]], "relaxed_in": "r²SCAN", "starting_structure": "a calculated one from the Alexandria database"}, "values": {"sites": {"Sc": {"Vzz_1e21_V_per_m2": 0.98, "asymmetry": 0.74, "isotope": "45Sc", "quadrupole_coupling_size_MHz": 5.24, "highest_NQR_line_MHz": 1.06}, "Ag": {"Vzz_1e21_V_per_m2": -1.43, "asymmetry": 0.7}, "Al1": {"Vzz_1e21_V_per_m2": -0.76, "asymmetry": 0.95, "Vzz_axis": "along b", "isotope": "27Al", "quadrupole_coupling_size_MHz": 2.71, "highest_NQR_line_MHz": 0.723}, "Al2": {"Vzz_1e21_V_per_m2": -1.34, "asymmetry": 0.57, "Vzz_axis": "at 56° to its shortest bond (to Al)", "isotope": "27Al", "quadrupole_coupling_size_MHz": 4.75, "highest_NQR_line_MHz": 1.35}}}, "ground_state": {"method": "r²SCAN", "program": "dft", "energy_above_hull_meV_per_atom": 20, "magnetic_order": "none"}, "notes_on_the_results": {"notes": ["By Löwdin's projections, Al1's p orbital along the axis of Vzz holds 0.85 electrons, and the two across it 0.86 each on average; Al2's p orbital along the axis of Vzz holds 0.90 electrons, and the two across it 0.85 each on average. These counts move charge from anions to cations, so they compare only between sites with like neighbours, and to about 0.03 electron. In our tests an imbalance of under 0.2 electron followed the gradient poorly.", "At Sc and Ag, a coarser mesh of k-points may change the gradient by up to a quarter, or by 0.04 × 10²¹ V/m² where it is small.", "Where the asymmetry is near 1, Vzz's sign and axis say little."]}, "run_times": {"this_property": ["r²SCAN single point with electric field gradients, 2 runs (16 atoms): 13 s (324 k-points) and 17 s (700 k-points) on 16 vCPUs (AMD EPYC).", "r²SCAN single point (16 atoms, 324 k-points): 14 s on 16 vCPUs (AMD EPYC).", "Together these used 12 vCPU-minutes."]}}